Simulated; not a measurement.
{"film": "amorphous Ga–Zn oxide (Ga:Zn = 5:1)", "defect": "one N in place of an O", "series": "N atoms in place of O in amorphous Ga–Zn oxide (Ga:Zn = 5:1), from site to site", "method": "Plane-wave PAW DFT in our DFT code, at the one k-point (¼, ¼, ¼) and at the film's own fixed lattice. r²SCAN found the structures, with the middle of a smooth cutoff at 330 eV in the searches and then at 540 eV. HSE06, DD-PBE0 and HISS are single points at those structures, at 510 eV. DD-PBE0 has 1/ε∞ = 0.309 of exact exchange, by the film's calculated ε∞, and HISS is a double range-separated hybrid. An even number of electrons was relaxed without spin, and then tested for a lower magnetic state in r²SCAN, but not in the hybrids. \"HSE06, relaxed\" is no single point, but has each structure converged again in HSE06. At each charge DFT relaxed starting structures about the site. Where a first round of those gave a form of the wanted sort, with an even number of electrons, a learned potential proposed more. The lowest form of that sort was taken, which needn't be the lowest in the cell. Where hops were searched, it then settled, step by step, into any lower minimum that it reaches with its charge kept, either over less than 0.2 eV or, if that minimum is no hop away, by a way no higher than its lowest hop. The film wasn't annealed about it. At −1 it's the ion N³⁻ at the chosen O's site, or within 2.5 Å of it. At 0 that N has one hole, and at +1 it's bonded to a neighbouring O, wherever the two then lie. A lone N with two holes, or one that is bonded to several O, wasn't searched. A single hole counts as trapped if two atoms have at least 0.45 of its spin in r²SCAN, by Hirshfeld's moments. r²SCAN tends to spread a hole, and to distort the film too little about it. It may find none where a hybrid would, and the hybrids' single points may bind one too weakly. That, or a missed form, would make the correlation energy U too low. A formation energy has the Fermi level at the same method's conduction edge, counts N from ½N₂ and O from ½O₂ at rest, and has Kumagai and Oba's correction for a charge's images. A level (q/q′) is the Fermi level at which those charges' lowest forms tie. Unless they say otherwise, levels are counted from the same method's conduction edge in the perfect cell, with its atoms at rest, so a positive one is in the band. The valence edge is that cell's highest filled level, and a level under it means that the holes would rather be in the band. Two charges' forms may lie at different places, and what is calculated from both then includes the energy of that move. The edges are from a 2×2×2 mesh through Γ. Electrons that spread over more than a quarter of the atoms are the band's, and give no value. Atoms' charges and spins, lengths and harmonic wavenumbers are r²SCAN's, the last with all but the defect's own atoms held. A free energy adds the ideal gases, those atoms' modes and an O₂'s spin states, less the chosen O's three modes for each O of the film that those atoms include or replace, and no other change in the film's vibrations or edges. To see whether the glass itself had relaxed, each of r²SCAN's forms was undone and relaxed, which can miss a gain. A form one hop away wasn't, and may include one. It's the end of a hop that was recorded, and others may end lower. In, Ga and Zn count as bonded to O, F or N within 2.65, 2.35 and 2.5 Å, and to Cl within 0.35 more. Two anions are bonded within 2.1 Å, or 2.3 with Cl. A metal's count of O leaves out an added O₂. Its bond to O is broken or made if it passes that length by 0.15 Å on both sides. Coordinates are in Å from the middle of the defect's anions, or from the O that has most of a lone hole, as are a form's distances to the chosen site and to other forms. The film's change leaves out any atom that is added or taken out, with its bonds.", "film's_making": "The film is modelled by 8 cubic, periodic and stoichiometric cells of 174 atoms, with no surface and no hydrogen of their own. A learned potential cooled each from a melt, at 10 K/ps from 1,900 to 700 K, at no pressure. r²SCAN relaxed the cells to zero pressure, though a cube keeps a shear stress of about 1 GPa, and aged them: it put a vacancy (neutral, and +2) or a proton at each O, or a hydride beside each metal atom, relaxed, undid that and relaxed again, and kept any form that was over 0.04 eV lower with no O–O or metal–metal bond. A wider search can still find lower ones. A sputtered or ALD film isn't made so, and its structure may differ.", "known_errors": "At 30 sites of ten such defects in three compositions, r²SCAN's search was repeated with up to twice the starts and other random shakes. Of their 55 forms, 51 kept their energy within 0.05 eV. The other four differed by 0.3 to 0.5 eV (20 to 35% of r²SCAN's mean gap), two each way, so a search can miss a lower form. In cells four times as large, relaxed again in r²SCAN at the lower cutoff and with no new search, 55 formation energies moved by 0.13 eV, and 39 levels by 0.12 (root mean squares; both about 9% of that gap). Those of charged added O, of two holes and of two trapped electrons moved by up to 0.5. At the same structures, 16 r²SCAN levels differed in VASP by 0.04 eV, and 47 formation energies by 0.08 (root mean squares; 3 and 6% of that gap). From each method's conduction edge, 27 two-electron levels of added O, and of N, F or Cl in an O's place, lay on average 0.60 eV higher in r²SCAN than in the RPA with G₀W₀'s edge, and 0.42 higher in HSE06 (20 and 14% of G₀W₀'s gap). DD-PBE0's and HISS's differed from the RPA's by 2 and 4% of it (root mean squares).", "lab_check": "No energy or level of this defect in an amorphous film was compared with a measurement, so those and their trends with composition are unchecked. In crystals, the enthalpies of making Zn₃N₂, GaN and InN from their metals' oxides and N₂, with O₂ given off, were compared with measured ones, at 298 K and with r²SCAN's harmonic modes. HSE06's were 8% too low (0.39 eV for each N; a root mean square), which misses our bar of 0.2 eV, DD-PBE0's 8%, r²SCAN's 6% and HISS's 3%. HSE06's changes between metals were off by 22% of the measured changes, within our bar of 50%. In crystalline ZnO, the (0/−1) level's depth under the conduction edge was compared with a measured optical threshold. HSE06's was 45% too shallow (0.95 eV), which misses our bar of 0.3 eV, r²SCAN's 72%, DD-PBE0's 30% and HISS's 27%, though a threshold can overstate a level's depth. There HSE06 puts most of the neutral form's hole on N, as is observed. The level's change between oxides is unchecked. HSE06's gap of amorphous InGaZnO₄ is 21% under measured ones, and DD-PBE0's and HISS's are 8 to 9% over.", "cell": {"atoms": "Ga60 Zn12 O102", "side_Å": 12.86, "film's_density_g/cm³": 5.2}, "site": "cell 7, site 93 (Ga3), an O that was chosen at random, apart from its cell's others", "that_O_in_the_perfect_film": {"its_metals_(and_how_many_O_each_has)": "Ga at 1.85 Å (4 O), Ga at 1.85 Å (4 O), Ga at 1.89 Å (4 O)", "Bader_charge_e": -1.34, "electron's_potential_energy_over_the_mean_at_O_eV": -0.56, "atoms_within_3.5_Å_of_it_xyz": "O 0.00 0.00 0.00; Ga -0.51 -0.95 -1.51; Ga 1.57 -0.21 0.95; Ga -1.00 1.40 0.78; O 1.52 1.38 1.79; O 0.58 -2.42 -1.23; O -0.32 0.28 -2.88; O -2.27 -1.28 -1.34; O -2.65 1.28 0.15; O 1.53 -1.82 1.81; O -0.89 1.16 2.63; O -0.22 3.03 0.45; Ga 1.38 1.04 -2.62; O 3.18 -0.17 -0.01; O 1.88 2.21 -1.30; Zn 0.48 -3.16 0.63; Ga 1.66 2.97 0.62"}, "cell's_gap_eV": {"r²SCAN": 2.26, "HSE06": 3.5, "DD-PBE0": 4.81, "HISS": 4.45, "HSE06, relaxed": 3.53}, "calculated_static_permittivity_in_the_correction": 11.0, "charges": [{"charge": "+1", "starting_structures": "42", "it_is": "N bonded to an O", "bonds": ["O–N at 1.483 Å"], "its_anions": [{"atom": "O", "its_metals_(and_how_many_O_each_has)": "Ga at 1.90 Å (4 O), Ga at 2.13 Å (5 O)", "Bader_charge_e": -0.89}, {"atom": "N", "its_metals_(and_how_many_O_each_has)": "Ga at 1.92 Å (3 O), Ga at 1.95 Å (3 O), Zn at 2.00 Å (3 O)", "Bader_charge_e": -0.92}], "from_the_chosen_site_Å": 2.52, "film's_change": {"furthest_move": "O by 1.35 Å", "move_over_0.5_Å": "6 O and 1 Ga", "bonds_broken": "4 Ga–O and 1 Zn–O", "bonds_made": "3 Ga–O"}, "atoms_within_3.5_Å_xyz": "O 0.49 -0.33 -0.45; N -0.49 0.33 0.45; Zn -0.77 -1.10 1.81; Ga 0.56 1.40 1.70; Ga -0.18 -1.70 -1.58; Ga -1.88 1.36 -0.38; Ga 2.37 0.65 -0.65; O 1.47 1.69 -1.85; O 2.27 1.58 1.01; O -1.18 -2.83 -0.62; O 0.39 0.25 3.11; O 3.19 -0.98 -0.18; O -1.43 2.47 -1.79; O 0.14 -2.87 1.84; O 1.50 -2.18 -2.17; O -1.33 -1.23 -2.91", "its_own_atoms'_wavenumbers_cm⁻¹": [888, 683, 558, 495, 360, 264], "highest_filled_Kohn–Sham_level,_where_it's_over_the_valence_edge_and_lies_at_the_defect,_from_the_conduction_edge_eV": {"HSE06, relaxed": -3.34}, "formation_energy_eV": {"r²SCAN": 5.28, "HSE06": 5.41, "DD-PBE0": 5.96, "HISS": 5.87, "HSE06, relaxed": 5.42}, "of_which_the_images'_correction_in_r²SCAN_eV": 0.06, "to_add_for_a_free_energy_eV": {"against": "1 bar of N₂ and 0.2 bar of O₂"}}, {"charge": "0", "starting_structures": "8, of which 1 shared their charge with a band, or had no bond to hold it", "its_anions": [{"atom": "N", "its_metals_(and_how_many_O_each_has)": "Ga at 1.89 Å (3 O), Ga at 1.89 Å (3 O), Ga at 1.92 Å (3 O)", "Bader_charge_e": -1.2, "spin": 0.76}], "atoms_with_at_least_0.1_of_the_hole's_spin": [{"atom": "N", "its_metals_(and_how_many_O_each_has)": "Ga at 1.89 Å (3 O), Ga at 1.89 Å (3 O), Ga at 1.92 Å (3 O)", "Bader_charge_e": -1.2, "spin": 0.76, "is_the_defect's_own_atom": true}], "from_the_chosen_site_Å": 0.07, "film's_change": {"furthest_move": "O by 0.09 Å"}, "atoms_within_3.5_Å_xyz": "N 0.00 0.00 0.00; Ga 1.58 -0.24 1.01; Ga -0.52 -1.01 -1.51; Ga -1.06 1.38 0.83; O 1.57 1.33 1.90; O 0.53 -2.51 -1.22; O -0.34 0.21 -2.90; O -2.29 -1.32 -1.32; O -2.73 1.24 0.24; O -0.90 1.12 2.68; O 1.52 -1.87 1.85; O 1.80 2.11 -1.23; O -0.24 3.00 0.54; Ga 1.36 0.97 -2.61; O 3.19 -0.22 0.05; Zn 0.47 -3.21 0.65; Ga 1.63 2.94 0.72", "formation_energy_eV": {"r²SCAN": 4.66, "HSE06": 4.75, "DD-PBE0": 4.76, "HISS": 4.83, "HSE06, relaxed": 4.75}}, {"charge": "−1", "starting_structures": "21", "it_is": "a nitride ion", "its_anions": [{"atom": "N", "its_metals_(and_how_many_O_each_has)": "Ga at 1.86 Å (3 O), Ga at 1.87 Å (3 O), Ga at 1.91 Å (3 O), Ga at 2.16 Å (4 O)", "Bader_charge_e": -1.66}], "from_the_chosen_site_Å": 0.58, "film's_change": {"furthest_move": "Ga by 0.42 Å"}, "atoms_within_3.5_Å_xyz": "N 0.00 0.00 0.00; Ga -0.79 -1.26 -1.12; Ga 1.31 -0.41 1.27; Ga -1.16 1.11 1.03; Ga 0.94 0.75 -1.79; O -0.62 -0.12 -2.61; O 1.79 2.07 -0.76; O 1.37 1.13 2.23; O 0.24 -2.78 -0.82; O -0.45 2.83 0.94; O 3.03 -0.43 0.49; O -2.55 -1.58 -0.84; O -2.90 1.01 0.62; O 2.12 -0.69 -2.25; O 1.24 -2.00 2.20; O -1.09 0.83 2.93; Ga 1.43 2.77 1.09", "its_own_atoms'_wavenumbers_cm⁻¹": [809, 648, 426], "highest_filled_Kohn–Sham_level,_where_it's_over_the_valence_edge_and_lies_at_the_defect,_from_the_conduction_edge_eV": {"HSE06": -3.03, "DD-PBE0": -4.29, "HISS": -3.92, "HSE06, relaxed": -3.05}, "formation_energy_eV": {"r²SCAN": 3.22, "HSE06": 2.94, "DD-PBE0": 2.45, "HISS": 2.78, "HSE06, relaxed": 2.91}, "of_which_the_images'_correction_in_r²SCAN_eV": 0.14, "to_add_for_a_free_energy_eV": {"against": "1 bar of N₂ and 0.2 bar of O₂", "100 °C": -0.04}}], "between_the_charges'_forms_in_r²SCAN_Å": {"+1 and 0": 2.5, "+1 and −1": 2.5, "0 and −1": 0.5}, "levels_from_the_conduction_edge_eV": {"(+1/−1)": {"r²SCAN": -1.03, "HSE06": -1.23, "DD-PBE0": -1.75, "HISS": -1.54, "HSE06, relaxed": -1.26}, "(+1/0)": {"r²SCAN": -0.62, "HSE06": -0.66, "DD-PBE0": -1.19, "HISS": -1.05, "HSE06, relaxed": -0.68}, "(0/−1)": {"r²SCAN": -1.44, "HSE06": -1.81, "DD-PBE0": -2.31, "HISS": -2.04, "HSE06, relaxed": -1.84}}, "those_levels_over_the_valence_edge_eV": {"(+1/−1)": {"r²SCAN": 1.23, "HSE06": 2.26, "DD-PBE0": 3.06, "HISS": 2.9, "HSE06, relaxed": 2.27}, "(+1/0)": {"r²SCAN": 1.64, "HSE06": 2.84, "DD-PBE0": 3.62, "HISS": 3.4, "HSE06, relaxed": 2.85}, "(0/−1)": {"r²SCAN": 0.82, "HSE06": 1.69, "DD-PBE0": 2.5, "HISS": 2.4, "HSE06, relaxed": 1.69}}, "correlation_energy_U,_the_second_electron's_level_less_the_first's_eV": {"r²SCAN": -0.82, "HSE06": -1.15, "DD-PBE0": -1.11, "HISS": -0.99, "HSE06, relaxed": -1.16}, "stablest_of_these_charges_at_the_conduction_edge,_before_any_hop": {"r²SCAN": "−1", "HSE06": "−1", "DD-PBE0": "−1", "HISS": "−1", "HSE06, relaxed": "−1"}, "those_methods_agree_on_it": true, "formation_energy_of_this_site's_bare_vacancy,_before_any_settling_elsewhere,_by_charge_eV": {"+2": {"r²SCAN": 3.87, "HSE06": 4.13, "DD-PBE0": 5.22, "HISS": 5.03, "HSE06, relaxed": 4.17}, "0": {"r²SCAN": 4.02, "HSE06": 3.79, "DD-PBE0": 3.87, "HISS": 4.13, "HSE06, relaxed": 3.79}}, "energy_of_filling_it_from_½N₂,_with_electrons_at_the_conduction_edge_eV": {"from charge 0 to −1": {"r²SCAN": -0.79, "HSE06": -0.85, "DD-PBE0": -1.42, "HISS": -1.34, "HSE06, relaxed": -0.88}, "from charge +2 to −1": {"r²SCAN": -0.65, "HSE06": -1.19, "DD-PBE0": -2.76, "HISS": -2.24, "HSE06, relaxed": -1.26}}, "note_on_the_runs": "A run of rough relaxations has up to four, with the time of all and the steps of the longest.", "run_times": ["rough r²SCAN relaxations of a search, in our DFT code, 36 runs (174 atoms): 52 to 1,456 s each on 4 vCPUs (AMD EPYC, AMD EPYC 9755, Intel Xeon).", "relaxations with a learned potential, and not DFT, 2 runs (174 atoms): 6 s each on one shared H100.", "r²SCAN relaxation and single point, in our DFT code, 4 runs (174 atoms): 271 to 797 s each on 8 vCPUs (AMD EPYC, Intel Xeon).", "single points in HSE06, DD-PBE0, HISS, with the search for lower states, in our DFT code, 4 runs (174 atoms): 38 to 88 s each on one H100.", "HSE06 relaxation and single point, in our DFT code, 4 runs (174 atoms): 21 to 43 s each on one H100.", "r²SCAN force constants by finite differences, in our DFT code, 3 runs (174 atoms): 173 to 1,304 s each on 8 vCPUs (AMD EPYC, Intel Xeon).", "the molecule N₂ in each method, with its modes, in our DFT code (2 atoms): 217 s on 8 vCPUs (AMD EPYC).", "the molecule O₂ in each method, in our DFT code (2 atoms): 44 s on one H200.", "single points in r²SCAN, HSE06, DD-PBE0, HISS, with the search for lower states, in our DFT code (174 atoms): 127 s on one H100.", "single points in HSE06, with the search for lower states, in our DFT code (174 atoms): 41 s on one H100."]}